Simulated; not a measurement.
{"formula": "YAlO3", "space_group": "P6_3/mmc", "property": "the gap and the moments in a hybrid functional", "method": {"name": "a hybrid functional, starting from the crystal as relaxed in r²SCAN", "program": "dft", "settings": {"hybrid": "r2SCANh"}, "run_in": "r²SCANh", "as_run": ["The DFT code calculated the crystal as relaxed in r²SCAN, with no atom moved, in r²SCANh, which has 10% exact exchange at every range, with the rest of exchange and correlation from r²SCAN."], "in_general": "Bands and any moments are made self-consistent in the hybrid from the ground state's magnetic order, with atoms held and without spin–orbit coupling. The less a crystal screens, the more exact exchange it needs. In our tests against 125 nonmagnetic solids' measured gaps, HSE06 was mostly nearer where PBE0 gave under 5 eV, which averaged 0.5 too wide. PBE0 was nearer above. Beyond 6.5 eV both fell short. The DFT code gives the levels and the moments, and our own scripts find the band edges among them.", "caveats": ["This hexagonal YAlO₃ follows an early report. A later study finds that compound to hold carbonate."]}, "notes": ["The DFT code calculated the crystal as relaxed in r²SCAN, with no atom moved, in r²SCANh, which has 10% exact exchange at every range, with the rest of exchange and correlation from r²SCAN."], "values": {"band_gap_by_r²SCANh_in_eV": 5.21}, "structure": {"cell": {"a": 3.456, "c": 11.365}, "sites": [["Y", "2a", 0, 0, 0], ["Al", "2c", "1/3", "2/3", 0.25], ["O", "2b", 0, 0, 0.25], ["O", "4f", "1/3", "2/3", 0.0916]], "relaxed_in": "r²SCAN", "starting_structure": "a calculated one from the Materials Project"}, "notes_on_the_results": {"notes": ["Band gap (r²SCANh): 5.21 eV, indirect, from K to Γ. The least direct gap is 5.56 eV, at Γ. r²SCAN's own gap is 4.37 eV, and its least direct gap is 4.70 eV."]}, "run_times": {"this_calculation": ["r²SCANh single point with band energies (10 atoms, 72 k-points, bands at 1 k-point): 8 s on 16 vCPUs (AMD EPYC)."]}}